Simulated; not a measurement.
{"material": "amorphous SiO₂/largely crystalline HfO₂ with an oxide layer of 75% Ca and 25% Mg", "family": "dipole layers between amorphous silica and largely crystalline hafnia", "design": {"dopant": "Ca", "codopant": "Mg", "share": 25}, "added_cations_1e14_per_cm2": {"Ca": 5.44, "Mg": 1.81}, "method": "Learned potentials made this structure. NEP89 quenched the two films, and PET-MAD relaxed them, and then, with every mass set to 25 u, melted the middle of the stack at 5000 K, held it at 3200 K for 4.5 ps, cooled it to 1400 K in 9 ps and then to 100 K, and relaxed it. r²SCAN at 500 eV (PAW, Γ point, dipole correction) then relaxed it for up to 12 steps, towards 0.12 eV/Å. Atoms tagged 0 stayed where the potentials put them, and those tagged 2 moved as one body. The undoped stacks' and crystalline oxides' values were calculated beforehand in the DFT code, with the same PAW files. A threshold shift is the vacuum step of a blank, which is the same stack with a layer of HfO₂, less this stack's.", "check_against_measurements": "This method missed its check: for six elements, differences between mean shifts were 0.32 V off, where 0.25 was allowed and predicting no change gives 0.44. That supports a large change's direction, and not its size. The other quantities are unchecked. No measured shift was compared for Ca.", "limits": "There is no silicon channel, gate metal or fixed charge, and the layer was put at the interface by hand. The potentials have no explicit long-range electrostatics. PET-MAD's energies favour large dipoles more than r²SCAN's do, so it probably exaggerates differences between layers. The slab's free faces can set its gap. The melt's height is fixed by an assumed volume for each oxide, which the added thickness mostly repeats.", "note": "This is one small glass. Its step scatters from glass to glass by 0.6 to 1.2 V, depending on the layer, so only the mean of many is a prediction. A state's shares are as the DFT code divides it among the atoms, and another division would give other shares.", "zero_of_the_shifts": "The blank only adds HfO₂ to HfO₂, which should shift nothing, yet its vacuum step lies 0.26 ± 0.05 V from that of the stack with no layer, for an unknown cause. So the zero of these shifts is unsure by about that much, and those from the blank were mostly more negative than the measured ones.", "threshold_shift_of_all_cells_V": {"mean": -0.756, "standard_error": 0.079, "cells": 127, "mean_from_the_stack_with_no_layer": -0.495}, "r2SCAN": {"vacuum_step_hafnia_less_silica_eV": -1.057, "slab_gap_eV": 3.908, "highest_filled_state_shares": {"Si": 0.04, "O": 0.94, "Hf": 0.0, "Ca": 0.02, "Mg": 0.0}, "lowest_empty_state_shares": {"Si": 0.06, "O": 0.6, "Hf": 0.2, "Ca": 0.11, "Mg": 0.03}, "threshold_shift_V": -0.965, "largest_force_left_eV_per_angstrom": 0.06, "dopants": {"Ca": {"effective_coordination_number": 4.52, "oxygen_bond_angstrom": 2.339, "share_of_its_oxygens_on_Si": 0.64, "share_of_its_oxygens_on_Hf": 0.55}, "Mg": {"effective_coordination_number": 3.46, "oxygen_bond_angstrom": 1.966, "share_of_its_oxygens_on_Si": 0.75, "share_of_its_oxygens_on_Hf": 0.38}}, "Si_O_Si_bridges": 40, "oxygens_on_one_Si": 16, "O_O_bonds": 0}, "structure_from_the_learned_potentials": {"cell_angstrom": [10.5, 10.5, 29.0], "elements": "Si O Si O Si O Si Si O O O Si O Si O O O Si O O O O Si O Si O O O O Si O O O O O O Si Si Si Si Si O O O O O Si O O O O O O O O O Si O O O Si Si O O O Si O Si O O Si Si O O Hf Hf O O Hf O Hf O O O O Hf Hf O Hf O Hf O O Hf O O O O O Hf O Hf O O O O Hf O O O O Hf O O Hf O O Hf Hf O O Hf O Hf Hf O Hf O O O Hf O O O Hf O O O O O O Hf Hf O O O O Ca O Ca Mg Ca Mg Ca O Ca Ca O O O", "tags": "0101000011111101111111011001100100101110100001111000001000010100110100101212211221211221122211122111212111112212111122111222121212212212221212221111111111111111", "positions_angstrom": [[3.743, 9.258, 7.474], [5.37, 4.321, 10.399], [0.996, 9.025, 6.633], [3.934, 2.309, 11.337], [5.669, 6.847, 7.64], [3.729, 0.395, 7.688], [1.188, 6.043, 6.313], [9.689, 3.949, 6.082], [7.568, 9.612, 12.998], [3.842, 7.028, 11.29], [6.527, 4.406, 14.904], [7.35, 10.217, 9.408], [9.997, 9.037, 12.243], [1.447, 4.033, 10.968], [6.398, 7.084, 9.065], [4.645, 6.242, 14.503], [9.032, 1.975, 14.042], [3.94, 6.463, 15.947], [0.137, 4.43, 10.064], [8.395, 10.466, 10.682], [5.924, 9.726, 9.892], [0.95, 2.729, 11.725], [3.985, 4.706, 6.435], [8.825, 1.402, 16.413], [4.744, 2.333, 12.766], [5.349, 4.508, 5.509], [6.988, 3.467, 7.342], [6.338, 5.264, 12.574], [1.409, 10.19, 13.625], [10.188, 5.199, 8.747], [9.614, 4.097, 7.709], [4.171, 1.112, 13.566], [8.946, 6.193, 9.032], [3.477, 3.138, 6.673], [1.813, 5.275, 11.956], [4.702, 2.614, 8.755], [6.559, 4.056, 11.446], [8.488, 9.217, 11.759], [4.142, 3.306, 10.076], [4.295, 1.884, 7.37], [5.404, 4.936, 13.908], [2.595, 9.152, 6.325], [4.532, 5.652, 7.685], [8.241, 4.316, 5.376], [0.747, 9.041, 8.243], [2.678, 3.953, 9.877], [2.307, 6.783, 11.564], [8.117, 8.925, 8.623], [1.747, 7.768, 12.743], [8.18, 1.117, 6.338], [0.695, 7.567, 5.966], [9.844, 1.242, 8.348], [0.072, 10.287, 6.144], [0.232, 5.026, 5.496], [1.415, 7.208, 10.207], [2.716, 5.594, 5.909], [6.854, 4.629, 6.191], [5.634, 1.477, 6.558], [7.288, 1.22, 8.749], [8.105, 3.957, 11.15], [9.772, 1.103, 6.696], [9.675, 2.468, 15.462], [5.046, 8.304, 7.137], [3.22, 8.6, 8.867], [8.049, 7.822, 10.984], [8.003, 7.477, 9.386], [6.85, 6.189, 6.701], [1.667, 8.665, 9.536], [0.929, 5.877, 7.924], [10.278, 2.436, 5.898], [1.097, 9.223, 12.398], [7.044, 1.832, 7.253], [5.116, 8.393, 19.895], [3.092, 2.986, 21.611], [3.555, 1.223, 18.077], [1.843, 6.478, 23.197], [5.946, 4.733, 23.621], [0.774, 2.581, 15.39], [1.083, 9.989, 19.677], [0.697, 4.729, 23.624], [1.844, 2.98, 23.197], [2.152, 1.275, 19.573], [8.341, 2.98, 21.611], [6.428, 1.064, 15.154], [7.415, 3.842, 18.382], [9.755, 8.228, 22.093], [7.093, 2.981, 23.198], [10.168, 2.832, 18.118], [1.04, 2.954, 19.594], [0.699, 8.229, 23.618], [4.506, 8.232, 22.093], [5.62, 9.982, 21.808], [2.085, 4.661, 19.897], [3.585, 4.839, 18.423], [2.406, 3.157, 17.951], [0.698, 1.231, 23.62], [8.34, 6.484, 21.611], [4.902, 1.218, 19.978], [6.856, 9.006, 15.708], [4.07, 8.208, 18.192], [3.14, 4.734, 23.569], [7.986, 0.052, 14.697], [0.369, 6.477, 21.808], [3.009, 0.681, 16.31], [0.069, 10.185, 17.981], [9.479, 9.309, 15.621], [6.218, 10.115, 19.585], [7.904, 9.601, 18.472], [0.371, 2.981, 21.807], [3.09, 9.98, 21.61], [7.369, 1.367, 19.389], [9.756, 4.729, 22.094], [9.949, 4.809, 19.907], [2.769, 6.768, 18.774], [9.093, 0.989, 18.382], [0.525, 5.558, 17.685], [8.39, 1.234, 23.569], [1.842, 9.979, 23.194], [8.257, 8.422, 16.885], [10.2, 1.168, 20.069], [2.594, 9.5, 18.477], [9.756, 1.231, 22.093], [5.948, 1.231, 23.623], [7.092, 6.481, 23.196], [6.104, 3.002, 19.609], [3.14, 8.231, 23.568], [0.926, 6.296, 19.545], [3.14, 1.232, 23.562], [0.199, 8.164, 19.958], [8.387, 4.732, 23.566], [4.506, 4.732, 22.094], [8.396, 6.533, 17.359], [8.391, 8.231, 23.569], [8.34, 9.982, 21.612], [9.106, 4.78, 17.883], [5.62, 2.981, 21.809], [3.091, 6.481, 21.611], [5.949, 8.234, 23.62], [4.306, 3.765, 13.525], [0.367, 9.98, 21.808], [4.875, 4.617, 19.934], [4.508, 1.231, 22.092], [7.094, 9.981, 23.198], [5.619, 6.483, 21.806], [2.959, 5.207, 16.28], [9.127, 3.97, 15.876], [4.926, 2.854, 17.934], [4.743, 10.128, 15.2], [4.869, 6.373, 17.333], [1.326, 9.656, 16.004], [4.924, 8.165, 10.265], [9.449, 2.181, 10.207], [1.376, 4.073, 16.524], [6.624, 2.861, 16.374], [5.097, 10.123, 17.896], [1.951, 1.809, 13.553], [8.359, 4.183, 13.538], [6.291, 2.646, 12.323], [1.607, 9.664, 10.844], [3.438, 8.03, 16.075]]}, "structure_after_r2SCAN": {"cell_angstrom": [10.5, 10.5, 29.0], "elements": "Si O Si O Si O Si Si O O O Si O Si O O O Si O O O O Si O Si O O O O Si O O O O O O Si Si Si Si Si O O O O O Si O O O O O O O O O Si O O O Si Si O O O Si O Si O O Si Si O O Hf Hf O O Hf O Hf O O O O Hf Hf O Hf O Hf O O Hf O O O O O Hf O Hf O O O O Hf O O O O Hf O O Hf O O Hf Hf O O Hf O Hf Hf O Hf O O O Hf O O O Hf O O O O O O Hf Hf O O O O Ca O Ca Mg Ca Mg Ca O Ca Ca O O O", "tags": "0101000011111101111111011001100100101110100001111000001000010100110100101212211221211221122211122111212111112212111122111222121212212212221212221111111111111111", "positions_angstrom": [[3.743, 9.258, 7.474], [5.56, 4.191, 10.442], [0.996, 9.025, 6.633], [4.067, 2.217, 11.377], [5.669, 6.847, 7.64], [3.729, 0.395, 7.688], [1.188, 6.043, 6.313], [9.689, 3.949, 6.082], [7.629, 9.546, 13.038], [3.876, 7.041, 11.299], [6.781, 4.161, 14.954], [7.366, 10.227, 9.413], [10.039, 9.083, 12.254], [1.528, 4.061, 10.977], [6.398, 7.084, 9.065], [4.921, 6.024, 14.565], [9.316, 1.787, 14.092], [4.266, 6.234, 16.036], [0.238, 4.428, 10.03], [8.41, 10.461, 10.691], [5.941, 9.739, 9.9], [1.055, 2.749, 11.741], [3.985, 4.706, 6.435], [9.172, 1.174, 16.464], [4.965, 2.132, 12.764], [5.349, 4.508, 5.509], [6.988, 3.467, 7.342], [6.556, 5.051, 12.638], [1.514, 10.207, 13.595], [10.188, 5.199, 8.747], [9.614, 4.097, 7.709], [4.417, 0.886, 13.544], [8.946, 6.193, 9.032], [3.477, 3.138, 6.673], [1.848, 5.302, 11.977], [4.702, 2.614, 8.755], [6.761, 3.89, 11.472], [8.522, 9.214, 11.764], [4.26, 3.257, 10.139], [4.295, 1.884, 7.37], [5.649, 4.704, 13.978], [2.595, 9.152, 6.325], [4.532, 5.652, 7.685], [8.241, 4.316, 5.376], [0.747, 9.041, 8.243], [2.824, 3.974, 9.979], [2.342, 6.801, 11.564], [8.121, 8.932, 8.617], [1.769, 7.78, 12.736], [8.18, 1.117, 6.338], [0.695, 7.567, 5.966], [9.844, 1.242, 8.348], [0.072, 10.287, 6.144], [0.232, 5.026, 5.496], [1.44, 7.214, 10.21], [2.716, 5.594, 5.909], [6.854, 4.629, 6.191], [5.634, 1.477, 6.558], [7.288, 1.22, 8.749], [8.307, 3.808, 11.174], [9.772, 1.103, 6.696], [9.981, 2.266, 15.511], [5.046, 8.304, 7.137], [3.22, 8.6, 8.867], [8.097, 7.83, 10.972], [8.004, 7.485, 9.379], [6.85, 6.189, 6.701], [1.677, 8.667, 9.532], [0.929, 5.877, 7.924], [10.278, 2.436, 5.898], [1.143, 9.24, 12.391], [7.044, 1.832, 7.253], [5.498, 8.13, 19.96], [3.518, 2.714, 21.691], [3.918, 0.964, 18.176], [2.269, 6.206, 23.277], [6.372, 4.461, 23.701], [1.081, 2.384, 15.415], [1.425, 9.737, 19.733], [1.122, 4.457, 23.704], [2.269, 2.709, 23.277], [2.505, 1.02, 19.661], [8.767, 2.708, 21.691], [6.74, 0.866, 15.248], [7.803, 3.581, 18.479], [10.181, 7.957, 22.173], [7.519, 2.709, 23.278], [10.54, 2.59, 18.17], [1.407, 2.71, 19.668], [1.125, 7.957, 23.698], [4.931, 7.961, 22.173], [6.046, 9.71, 21.888], [2.477, 4.401, 19.994], [3.959, 4.593, 18.522], [2.788, 2.904, 18.047], [1.124, 0.959, 23.7], [8.766, 6.212, 21.691], [5.278, 0.946, 20.056], [7.205, 8.795, 15.773], [4.428, 7.975, 18.267], [3.565, 4.462, 23.649], [8.277, -0.148, 14.752], [0.795, 6.205, 21.888], [3.362, 0.449, 16.405], [0.404, 9.932, 18.034], [9.805, 9.109, 15.627], [6.593, 9.851, 19.646], [8.258, 9.375, 18.498], [0.797, 2.709, 21.887], [3.516, 9.708, 21.69], [7.744, 1.104, 19.49], [10.182, 4.457, 22.174], [10.342, 4.536, 19.991], [3.147, 6.523, 18.875], [9.448, 0.766, 18.447], [0.905, 5.288, 17.785], [8.816, 0.962, 23.649], [2.268, 9.707, 23.274], [8.628, 8.2, 16.92], [10.558, 0.914, 20.131], [2.964, 9.267, 18.578], [10.182, 0.96, 22.173], [6.374, 0.959, 23.703], [7.518, 6.21, 23.276], [6.477, 2.732, 19.689], [3.566, 7.959, 23.648], [1.32, 6.037, 19.643], [3.566, 0.961, 23.642], [0.577, 7.901, 20.037], [8.813, 4.46, 23.646], [4.931, 4.46, 22.174], [8.795, 6.308, 17.409], [8.817, 7.96, 23.649], [8.766, 9.711, 21.692], [9.473, 4.548, 17.97], [6.045, 2.71, 21.889], [3.516, 6.21, 21.691], [6.374, 7.962, 23.7], [4.546, 3.539, 13.587], [0.793, 9.708, 21.887], [5.269, 4.356, 20.009], [4.934, 0.959, 22.172], [7.52, 9.709, 23.278], [6.045, 6.211, 21.886], [3.31, 4.963, 16.377], [9.409, 3.749, 15.944], [5.313, 2.577, 18.019], [5.068, 9.934, 15.239], [5.229, 6.14, 17.395], [1.603, 9.561, 15.994], [4.937, 8.197, 10.287], [9.624, 2.106, 10.268], [1.745, 3.808, 16.618], [6.978, 2.657, 16.462], [5.463, 9.864, 17.964], [2.194, 1.766, 13.477], [8.586, 3.952, 13.592], [6.492, 2.445, 12.281], [1.629, 9.677, 10.829], [3.761, 7.796, 16.164]]}, "run_times": ["melt and quench of 2 cells with the learned potential PET-MAD, 64 runs (160 atoms): 1,933 to 5,438 s each on 4 vCPUs (AMD EPYC, Intel Xeon).", "r²SCAN relaxation, 127 runs (160 atoms): 93 to 488 s each on 16 vCPUs (AMD EPYC, Intel Xeon).", "HSE06 single point, 4 runs (160 atoms): 426 to 916 s each on 16 vCPUs (AMD EPYC, Intel Xeon)."]}